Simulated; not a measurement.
{"formula": "CaMg2F6", "space_group": "C2/m", "property": "Seebeck coefficient against doping and temperature", "of": {"carriers": "electrons"}, "method": {"name": "Boltzmann equation at a constant relaxation time, on r²SCAN's bands with spin–orbit coupling", "program": "The DFT code and BoltzTraP2 26.3.1", "known_error": "In our only tests with gaps over 1 eV in r²SCAN, on three oxides and TiCoSb, whose gaps reach 2.2 eV, it fell short of all 14 measured coefficients, typically by a third."}, "notes": ["BoltzTraP2 interpolated the bands from 157 k-points that symmetry leaves distinct, and misses further points near the edges by about 1 meV.", "Each mass is that of one parabolic band with as many electrons and the same conductivity or Seebeck coefficient.", "The values without an axis are for grains of all orientations side by side. In so low a symmetry the axes are the conductivity's principal ones, which are found anew at each doping and temperature.", "While one sign of carrier conducts, the coefficient depends on how the relaxation time changes with energy, and not on its length. The second set of values has scattering in proportion to the density of states, which in doped crystals missed measurements by more, nearly always falling short, and sometimes had the wrong sign.", "The highest power factor is sought among the dopings of 10¹⁷ to 10²¹ per cm³ that give the coefficient the carriers' own sign, and leave the Fermi level within 0.5 eV of the gap.", "Doping only moves the Fermi level in the static crystal's bands, which is crude at 10²¹ per cm³. Phonon drag and polarons are left out, and whether the crystal can be so doped or so heated isn't calculated.", "The remaining notes are on the crystal's structure and ground state.", "The gap of a halide in r²SCAN is typically 25 to 35% too narrow, by our tests."], "caution": "Some of these results are doubtful; see the notes after them.", "structure": {"cell": {"a": 9.929, "b": 3.816, "c": 7.023, "beta": 118.04}, "sites": [["Ca", "2a", 0, 0, 0], ["Mg", "4i", 0.1732, 0, 0.5976], ["F", "4i", 0.0158, 0, 0.69], ["F", "4i", 0.2926, 0, 0.4208], ["F", "4i", 0.3482, 0, 0.8833]], "relaxed_in": "r²SCAN", "starting_structure": "a calculated one from the Alexandria database"}, "values": {"net_doping_per_cm3": [1e+18, 1e+19, 1e+20, 1e+21], "seebeck_coefficient_microvolt_per_K": {"300 K": [-425, -233, -80, null], "600 K": [-515, -319, -140, null], "900 K": [-568, -371, -184, null]}, "seebeck_coefficient_with_scattering_by_density_of_states_microvolt_per_K": {"300 K": [-376, -190, -54, null], "600 K": [-468, -273, -104, null], "900 K": [-520, -324, -142, null]}, "seebeck_coefficient_by_axis_microvolt_per_K": {"best conducting": {"300 K": [-426, -233, -80, null], "600 K": [-516, -320, -141, null], "900 K": [-569, -372, -185, null]}, "second": {"300 K": [-425, -233, -79, null], "600 K": [-515, -319, -140, null], "900 K": [-568, -371, -184, null]}, "third": {"300 K": [-425, -233, -80, null], "600 K": [-515, -319, -140, null], "900 K": [-568, -371, -184, null]}}, "conductivity_over_relaxation_time_1e18_per_ohm_m_s": {"300 K": [0.047, 0.47, 4.6, null], "600 K": [0.046, 0.46, 4.6, null], "900 K": [0.046, 0.46, 4.5, null]}, "conductivity_over_relaxation_time_by_axis_1e18_per_ohm_m_s": {"best conducting": {"300 K": [0.049, 0.49, 4.8, null], "600 K": [0.048, 0.48, 4.7, null], "900 K": [0.047, 0.47, 4.7, null]}, "second": {"300 K": [0.046, 0.46, 4.5, null], "600 K": [0.046, 0.46, 4.5, null], "900 K": [0.045, 0.45, 4.4, null]}, "third": {"300 K": [0.046, 0.46, 4.5, null], "600 K": [0.045, 0.45, 4.5, null], "900 K": [0.045, 0.45, 4.4, null]}}, "fermi_level_above_the_conduction_band_bottom_eV": {"300 K": [-0.06, 0.0, 0.13, null], "600 K": [-0.18, -0.06, 0.11, null], "900 K": [-0.32, -0.14, 0.08, null]}, "conductivity_mass_in_electron_masses": {"300 K": [0.6, 0.6, 0.61, null], "600 K": [0.61, 0.61, 0.62, null], "900 K": [0.62, 0.62, 0.63, null]}, "seebeck_mass_in_electron_masses": {"300 K": [0.59, 0.59, 0.6, null], "600 K": [0.59, 0.59, 0.6, null], "900 K": [0.6, 0.6, 0.6, null]}, "highest_power_factor_over_relaxation_time_1e10_W_per_m_K2_s": {"300 K": 3.2, "600 K": 9.0, "900 K": 16}, "doping_at_that_power_factor_per_cm3": {"300 K": 4e+19, "600 K": 1e+20, "900 K": 2e+20}, "seebeck_coefficient_at_that_power_factor_microvolt_per_K": {"300 K": -129, "600 K": -132, "900 K": -135}, "gap_of_these_bands_eV": 7.96}, "ground_state": {"method": "r²SCAN", "program": "dft", "energy_above_hull_meV_per_atom": 41, "magnetic_order": "none"}, "notes_on_the_results": {"notes": ["The bands have a gap of 7.96 eV, against a gap of 7.96 eV without spin–orbit coupling.", "Within 0.3 eV of their bottom, the conduction bands have minima at Γ (one valley).", "A null Seebeck coefficient at one doping is where the Fermi level would lie over 0.5 eV beyond the gap, which wasn't calculated."]}, "run_times": {"this_property": ["r²SCAN+SOC single point with band energies, 3 runs (9 atoms, 100 k-points): from 8 s (bands at 13 k-points) to 13 s (bands at 104 k-points) on 16 vCPUs, summing to 30 s.", "BoltzTraP2, band interpolation and Boltzmann transport (9 atoms, 13 bands, 157 irreducible k-points): 9 s on 4 vCPUs (AMD EPYC).", "BoltzTraP2, band interpolation and search for valleys (9 atoms, 13 bands, 157 irreducible k-points): 5 s on 4 vCPUs (AMD EPYC).", "Together these used 8.9 vCPU-minutes."]}}